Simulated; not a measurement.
{"case": "Sb in place of Si at the interface of GaP on Si(001)", "method": "The results below are calculated by density functional theory, and not measured. Each follows the name of its functional. The learned potential PET-MAD relaxed 106 starting structures. From its lowest and displacements of the best, r²SCAN in our DFT code (PAW, 500 eV, Gaussian smearing of 0.1 eV) relaxed 13 to 0.02 eV/Å on a shifted 3×3 k-mesh, and gave the listed sites' values on 7×7. The cell keeps the clean superlattice's size. HSE06, also in our DFT code, ran on the whole cell at r²SCAN's structures. Its value is its difference from r²SCAN on 3×3, added to r²SCAN's. Taking that on 2×2 instead moves the energies and shifts that are given by up to 0.01 eV. Band edges are the bulk crystal's in the same functional, placed in the cell by the potential at its atoms. For the lower density, only each region's lowest site, and any undistorted rival of a distorted one, were relaxed again by r²SCAN in a wider cell, with spin where they had it and values on 4×4. The meshes leave a change of under about 0.03 eV between the densities unresolved. A site has spin only where a moment is given. Nothing has spin–orbit coupling.", "check_against_measurements": "Eight partition energies, of B, P and As between Si or Ge and SiGe and of Be and Zn at junctions on GaAs and InP, were compared with values worked out from measured concentrations, after scaling to the measured alloy where that differed. r²SCAN had the preferred side right in all eight and missed them by 0.05 eV (root mean square), and HSE06 by 0.07 eV, against 0.12 eV for guessing no preference. Arsenic was tested only against Ge, and the values on Si are means over two ordered alloys, of which that with 25% Ge gave P no preference. No measurement tested the segregation energies to the interface itself, the shifts, the offsets, any interstitial, any other dopant or host, or any other sort of junction.", "numerical_checks": "In 13 cases at such junctions, r²SCAN single points in VASP came within 0.02 eV of our DFT code's for one segregation energy each and any shift, and a finer k-mesh moved those by up to 0.02 eV. A longer search found no lower site for that energy. In eight more, with Li, Na, Cu, Br, Tl, Pb, Sc and Cd, r²SCAN in VASP came within 0.03 eV.", "limits": "This is one ordered interface at 0 K, with one dopant atom in each cell. It has no steps, dislocations, vacancies, clusters or second phases, which can dominate a real sample, and nothing tests whether so much of the dopant would dissolve.", "interface": "Calculated figures here are r²SCAN's, unless another method is named. The cell is a coherent (001) superlattice of 27 Å of Si and 27 Å of GaP, in the diamond and zinc-blende structures, at r²SCAN's lattice constant of Si (a = 5.444 Å). The GaP is compressed by 0.1% in the plane. Each interface has one plane of Si and Ga in a chequered pattern, between a plane of Si and one of P, which keeps it neutral. The atoms and the period were relaxed in r²SCAN from the ideal lattice's sites. No other arrangement was tried, and there are no dislocations.", "definitions": "The segregation energy is that of the cell with Sb on the lowest site found at the interface, less that with it on the lowest found in one side's interior, both in place of Si. It is negative where the dopant prefers the interface, which reaches from about 3.4 Å under the boundary to 3.4 Å over it. The boundary is the height at which Si, below, meets GaP. The energies in sites count from that lowest site at the interface. Every cell is neutral and has one dopant, so in an interior too the dopants form a sheet. Its carriers can pass to the other side, 1 to 2 nm away, so that reference isn't a bulk crystal's at a set Fermi level. The shift is the rise that the dopant gives to the bands of GaP against those of Si, from the electrostatic potential at each side's deep atoms, followed along its slope to the boundary. Only one of the cell's two interfaces is doped. An offset is the edge of GaP less that of Si. Sb was also tried as an interstitial, with DFT only where the potential put that near the lowest. Sites that replace different atoms are compared at the chemical potentials that the crystals Si and GaP set. It wasn't tried in place of Ga or P, where it may lie lower.", "dopant_density_in_1e14_per_cm2": 1.69, "segregation_energy_eV": {"from the interior of Si": {"r2SCAN": 0.03, "HSE06": 0.02}}, "band_offset_shift_eV": {"r2SCAN": null, "HSE06": null}, "lowest_site_at_the_interface": {"relaxed_in": "r2SCAN", "place": "the second atomic layer of Si", "sort": "in place of Si", "height_over_the_boundary_A": -1.3, "neighbours": "3 Si at 2.54 to 2.56 Å and 1 Ga at 2.57 Å", "replaces_atom": 73}, "band_offsets_eV": {"r2SCAN": {"clean": {"valence": -0.71, "conduction": 0.36}}, "HSE06": {"clean": {"valence": -0.76, "conduction": 0.32}}}, "at_a_lower_density_in_r2SCAN": {"dopant_density_in_1e14_per_cm2": 0.84, "segregation_energy_eV": {"from the interior of Si": 0.0}, "band_offset_shift_eV": null, "neighbours_at_the_interface": "3 Si at 2.55 to 2.56 Å and 1 Ga at 2.58 Å"}, "sites": [{"relaxed_in": "r2SCAN", "place": "the interior of Si", "sort": "in place of Si", "height_over_the_boundary_A": -15.0, "neighbours": "4 Si at 2.56 to 2.57 Å", "replaces_atom": 33, "counts_as_the_interface": false, "energy_eV": {"r2SCAN": -0.03, "HSE06": -0.02}}, {"relaxed_in": "r2SCAN", "place": "the seventh atomic layer of Si", "sort": "in place of Si", "height_over_the_boundary_A": -8.1, "neighbours": "4 Si at 2.56 to 2.57 Å", "replaces_atom": 53, "counts_as_the_interface": false, "energy_eV": {"r2SCAN": -0.02}}, {"relaxed_in": "r2SCAN", "place": "the third atomic layer of Si", "sort": "in place of Si", "height_over_the_boundary_A": -2.7, "neighbours": "4 Si at 2.55 to 2.57 Å", "replaces_atom": 69, "counts_as_the_interface": true, "energy_eV": {"r2SCAN": 0.04, "HSE06": 0.04}, "band_offset_shift_eV": {"r2SCAN": null, "HSE06": null}}, {"relaxed_in": "r2SCAN", "place": "the second atomic layer of Si", "sort": "in place of Si", "height_over_the_boundary_A": -1.3, "neighbours": "3 Si at 2.54 to 2.56 Å and 1 Ga at 2.57 Å", "replaces_atom": 73, "counts_as_the_interface": true, "energy_eV": {"r2SCAN": 0.0, "HSE06": 0.0}, "band_offset_shift_eV": {"r2SCAN": null, "HSE06": null}}, {"relaxed_in": "r2SCAN", "place": "the first atomic layer of Si", "sort": "in place of Si", "height_over_the_boundary_A": 0.0, "neighbours": "2 Si at 2.55 Å and 2 P at 2.57 Å", "replaces_atom": 79, "counts_as_the_interface": true, "energy_eV": {"r2SCAN": 0.55}, "band_offset_shift_eV": {"r2SCAN": null}}], "change_in_an_electrons_potential_energy": {"about": "In r²SCAN, with the dopant on that lowest site: the median over the other atoms in slices of 4 Å, against the deep atoms of Si.", "height_over_the_boundary_A": [-25, -22, -18, -14, -10, -5, -2, 2, 5, 10, 14, 18, 22, 26], "eV": [-0.02, 0.0, 0.02, 0.01, -0.05, -0.21, -0.41, -0.39, -0.26, -0.2, -0.16, -0.12, -0.08, -0.05]}, "why_null": ["For r²SCAN's shift, HSE06's shift, the lower density's shift and a shift in sites: the doped cell has a partly filled band or bent bands, so that the shift depends on where it's read."], "structures": {"about": "Cartesian positions in Å, both relaxed in r²SCAN. The doped one has the lowest site at the interface, and began from PET-MAD's relaxed structure. Atoms count from 1.", "cell": [[7.6995, 0.0, 0.0], [0.0, 7.6995, 0.0], [0.0, 0.0, 54.4692]], "boundary_z": 26.53, "clean": ["Si 1.954 0.000 0.697", "Si 5.804 3.850 0.697", "Si 5.744 0.000 0.697", "Si 1.895 3.850 0.697", "Si 1.924 1.925 2.053", "Si 5.774 5.775 2.053", "Si 1.924 5.775 2.053", "Si 5.774 1.925 2.053", "Si 3.849 1.946 3.414", "Si -0.001 5.796 3.414", "Si 3.849 5.754 3.414", "Si -0.001 1.904 3.415", "Si -0.001 0.000 4.793", "Si 3.849 3.850 4.792", "Si 3.849 0.000 4.757", "Si -0.001 3.850 4.757", "Si 1.932 0.000 6.136", "Si 5.782 3.850 6.136", "Si 5.766 0.000 6.136", "Si 1.917 3.850 6.136", "Si 1.924 1.925 7.497", "Si 5.774 5.775 7.497", "Si 1.924 5.775 7.497", "Si 5.774 1.925 7.497", "Si 3.849 1.928 8.858", "Si -0.001 5.778 8.858", "Si 3.849 5.772 8.858", "Si -0.001 1.922 8.857", "Si -0.001 0.000 10.221", "Si 3.849 3.850 10.221", "Si 3.849 0.000 10.216", "Si -0.001 3.850 10.216", "Si 1.925 0.000 11.580", "Si 5.775 3.850 11.580", "Si 5.773 0.000 11.580", "Si 1.923 3.850 11.580", "Si 1.924 1.925 12.941", "Si 5.774 5.775 12.941", "Si 1.924 5.775 12.941", "Si 5.774 1.925 12.941", "Si 3.849 1.924 14.302", "Si -0.001 5.774 14.302", "Si 3.849 5.775 14.302", "Si -0.001 1.926 14.302", "Si -0.001 0.000 15.661", "Si 3.849 3.850 15.661", "Si 3.848 0.000 15.665", "Si -0.001 3.850 15.665", "Si 1.921 0.000 17.024", "Si 5.771 3.850 17.024", "Si 5.776 0.000 17.024", "Si 1.927 3.850 17.024", "Si 1.924 1.925 18.385", "Si 5.774 5.775 18.385", "Si 1.924 5.775 18.385", "Si 5.773 1.925 18.385", "Si 3.849 1.917 19.746", "Si -0.001 5.767 19.746", "Si 3.849 5.783 19.746", "Si -0.001 1.933 19.746", "Si -0.001 0.000 21.089", "Si 3.849 3.850 21.089", "Si 3.849 0.000 21.125", "Si -0.001 3.850 21.125", "Si 1.903 0.000 22.467", "Si 5.753 3.850 22.467", "Si 5.795 0.000 22.467", "Si 1.945 3.850 22.467", "Si 1.924 1.925 23.829", "Si 5.774 5.774 23.829", "Si 1.924 5.775 23.829", "Si 5.774 1.925 23.829", "Si 3.849 1.894 25.184", "Si 0.000 5.745 25.184", "Si 3.849 5.803 25.184", "Si -0.001 1.954 25.185", "Ga -0.001 0.000 26.506", "Ga 3.849 3.849 26.506", "Si 3.849 -0.001 26.549", "Si 0.000 3.850 26.549", "P 1.971 0.000 27.891", "P 5.821 3.850 27.890", "P 5.727 0.000 27.891", "P 1.877 3.849 27.891", "Ga 1.924 1.924 29.258", "Ga 5.774 5.775 29.259", "Ga 1.925 5.774 29.259", "Ga 5.774 1.925 29.258", "P 3.849 1.945 30.623", "P 0.000 5.795 30.623", "P 3.850 5.754 30.623", "P -0.001 1.904 30.623", "Ga 0.000 0.000 32.006", "Ga 3.849 3.850 32.006", "Ga 3.849 0.000 31.971", "Ga 0.000 3.850 31.971", "P 1.932 0.000 33.353", "P 5.782 3.850 33.353", "P 5.767 0.000 33.353", "P 1.917 3.850 33.353", "Ga 1.925 1.925 34.718", "Ga 5.774 5.775 34.718", "Ga 1.925 5.775 34.718", "Ga 5.774 1.925 34.718", "P 3.850 1.927 36.082", "P 0.000 5.777 36.082", "P 3.849 5.773 36.082", "P 0.000 1.923 36.082", "Ga 0.000 0.000 37.448", "Ga 3.849 3.850 37.448", "Ga 3.850 0.000 37.445", "Ga 0.000 3.850 37.445", "P 1.925 0.000 38.811", "P 5.775 3.850 38.811", "P 5.774 0.000 38.811", "P 1.924 3.850 38.811", "Ga 1.924 1.925 40.176", "Ga 5.774 5.775 40.176", "Ga 1.924 5.775 40.176", "Ga 5.774 1.925 40.176", "P 3.849 1.925 41.540", "P 0.000 5.774 41.540", "P 3.849 5.775 41.540", "P 0.000 1.926 41.540", "Ga -0.001 0.000 42.903", "Ga 3.849 3.850 42.903", "Ga 3.849 0.000 42.906", "Ga 0.000 3.850 42.906", "P 1.922 0.000 44.269", "P 5.772 3.850 44.269", "P 5.776 0.000 44.269", "P 1.926 3.850 44.269", "Ga 1.924 1.925 45.634", "Ga 5.774 5.775 45.634", "Ga 1.924 5.775 45.634", "Ga 5.774 1.925 45.634", "P 3.849 1.918 46.998", "P -0.001 5.767 46.998", "P 3.849 5.783 46.998", "P -0.001 1.933 46.998", "Ga 0.000 0.000 48.345", "Ga 3.849 3.850 48.345", "Ga 3.849 0.000 48.380", "Ga -0.001 3.850 48.380", "P 1.904 0.000 49.728", "P 5.753 3.850 49.728", "P 5.794 0.000 49.728", "P 1.945 3.850 49.728", "Ga 1.924 1.925 51.093", "Ga 5.774 5.775 51.093", "Ga 1.924 5.775 51.093", "Ga 5.774 1.925 51.092", "P 3.849 1.878 52.460", "P -0.001 5.728 52.461", "P 3.849 5.822 52.461", "P -0.001 1.972 52.460", "Ga -0.001 0.001 53.845", "Ga 3.849 3.850 53.845", "Si 3.849 0.000 53.802", "Si -0.001 3.850 53.802"], "doped": ["Si 1.952 0.001 0.704", "Si 5.802 3.851 0.704", "Si 5.743 0.001 0.704", "Si 1.893 3.851 0.704", "Si 1.923 1.927 2.057", "Si 5.773 5.776 2.057", "Si 1.923 5.776 2.057", "Si 5.773 1.927 2.057", "Si 3.848 1.948 3.415", "Si -0.002 5.798 3.415", "Si 3.848 5.756 3.415", "Si -0.002 1.906 3.415", "Si -0.002 0.003 4.790", "Si 3.848 3.852 4.790", "Si 3.848 0.003 4.754", "Si -0.002 3.852 4.755", "Si 1.931 0.004 6.130", "Si 5.781 3.853 6.130", "Si 5.765 0.004 6.130", "Si 1.915 3.853 6.130", "Si 1.923 1.929 7.489", "Si 5.772 5.778 7.488", "Si 1.923 5.778 7.488", "Si 5.773 1.929 7.488", "Si 3.848 1.932 8.847", "Si -0.002 5.782 8.845", "Si 3.848 5.776 8.846", "Si -0.002 1.926 8.846", "Si -0.002 0.004 10.206", "Si 3.848 3.855 10.207", "Si 3.848 0.005 10.203", "Si -0.002 3.855 10.201", "Si 1.923 0.005 11.562", "Si 5.775 3.856 11.562", "Si 5.773 0.005 11.562", "Si 1.921 3.856 11.562", "Si 1.921 1.931 12.918", "Si 5.774 5.780 12.922", "Si 1.922 5.780 12.921", "Si 5.775 1.931 12.918", "Si 3.848 1.932 14.271", "Si -0.002 5.780 14.282", "Si 3.848 5.782 14.279", "Si -0.002 1.932 14.279", "Si -0.002 0.008 15.637", "Si 3.848 3.853 15.631", "Si 3.848 0.011 15.633", "Si -0.002 3.855 15.642", "Si 1.925 0.011 16.993", "Si 5.767 3.853 16.994", "Si 5.771 0.011 16.992", "Si 1.929 3.853 16.995", "Si 1.925 1.932 18.360", "Si 5.764 5.783 18.343", "Si 1.932 5.783 18.343", "Si 5.771 1.932 18.359", "Si 3.848 1.924 19.724", "Si -0.002 5.780 19.678", "Si 3.848 5.788 19.717", "Si -0.002 1.939 19.717", "Si -0.002 -0.009 21.041", "Si 3.848 3.858 21.067", "Si 3.848 0.004 21.100", "Si -0.002 3.879 21.064", "Si 1.892 -0.027 22.429", "Si 5.769 3.890 22.423", "Si 5.804 -0.027 22.430", "Si 1.927 3.890 22.422", "Si 1.776 1.936 23.710", "Si 5.788 5.778 23.839", "Si 1.909 5.778 23.838", "Si 5.921 1.937 23.711", "Sb 3.848 1.935 25.208", "Si -0.001 5.747 25.209", "Si 3.849 5.812 25.177", "Si -0.001 1.953 25.227", "Ga -0.001 -0.011 26.543", "Ga 3.848 4.033 26.700", "Si 3.849 -0.130 26.696", "Si -0.001 3.859 26.582", "P 1.950 -0.025 27.970", "P 5.848 3.849 27.975", "P 5.747 -0.025 27.970", "P 1.849 3.848 27.976", "Ga 1.923 1.910 29.336", "Ga 5.791 5.764 29.362", "Ga 1.907 5.764 29.362", "Ga 5.775 1.911 29.336", "P 3.849 1.935 30.689", "P -0.001 5.785 30.729", "P 3.849 5.744 30.694", "P -0.001 1.893 30.694", "Ga -0.001 -0.001 32.094", "Ga 3.849 3.839 32.079", "Ga 3.849 -0.009 32.045", "Ga -0.001 3.831 32.058", "P 1.935 -0.006 33.425", "P 5.778 3.837 33.424", "P 5.763 -0.006 33.425", "P 1.920 3.837 33.424", "Ga 1.927 1.916 34.792", "Ga 5.773 5.765 34.786", "Ga 1.925 5.766 34.786", "Ga 5.770 1.916 34.792", "P 3.848 1.919 36.151", "P -0.001 5.769 36.143", "P 3.848 5.765 36.145", "P -0.001 1.915 36.145", "Ga -0.002 -0.008 37.509", "Ga 3.848 3.844 37.512", "Ga 3.848 -0.009 37.509", "Ga -0.002 3.843 37.506", "P 1.923 -0.007 38.867", "P 5.774 3.844 38.867", "P 5.773 -0.007 38.867", "P 1.922 3.844 38.867", "Ga 1.922 1.919 40.229", "Ga 5.773 5.769 40.230", "Ga 1.922 5.769 40.230", "Ga 5.772 1.919 40.229", "P 3.847 1.919 41.586", "P -0.003 5.769 41.588", "P 3.847 5.770 41.587", "P -0.003 1.921 41.587", "Ga -0.003 -0.004 42.948", "Ga 3.847 3.845 42.948", "Ga 3.847 -0.004 42.951", "Ga -0.003 3.845 42.952", "P 1.920 -0.003 44.308", "P 5.769 3.846 44.308", "P 5.773 -0.003 44.308", "P 1.924 3.846 44.308", "Ga 1.922 1.922 45.670", "Ga 5.771 5.771 45.670", "Ga 1.922 5.771 45.670", "Ga 5.771 1.922 45.670", "P 3.847 1.915 47.029", "P -0.003 5.765 47.028", "P 3.847 5.780 47.028", "P -0.003 1.930 47.028", "Ga -0.003 -0.002 48.373", "Ga 3.847 3.848 48.373", "Ga 3.847 -0.002 48.409", "Ga -0.003 3.848 48.409", "P 1.901 -0.001 49.750", "P 5.751 3.849 49.750", "P 5.792 -0.001 49.750", "P 1.943 3.849 49.750", "Ga 1.922 1.924 51.112", "Ga 5.772 5.774 51.112", "Ga 1.922 5.774 51.112", "Ga 5.772 1.924 51.112", "P 3.847 1.878 52.474", "P -0.002 5.728 52.474", "P 3.847 5.822 52.474", "P -0.002 1.972 52.474", "Ga -0.002 0.001 53.856", "Ga 3.848 3.850 53.856", "Si 3.848 0.001 53.812", "Si -0.002 3.850 53.812"]}, "run_times": ["r²SCAN relaxation in our DFT code, 17 runs (160 to 320 atoms): 74 to 320 s each on 16 vCPUs (AMD EPYC, Intel Xeon).", "search of the dopant's sites with the learned potential PET-MAD (160 atoms): 437 s on 16 vCPUs (AMD EPYC).", "r²SCAN single point in our DFT code, 19 runs (160 atoms): 34 to 585 s each on 16 vCPUs (AMD EPYC).", "run in our DFT code that needed a larger machine (160 atoms): 222 s on 16 vCPUs (AMD EPYC).", "HSE06 single point in our DFT code (160 atoms): 172 s on 60 vCPUs (Intel Xeon).", "HSE06 single point in our DFT code, 3 runs (160 atoms): 208 to 214 s each on 32 vCPUs (AMD EPYC).", "HSE06 single point in our DFT code, 4 runs (160 atoms): 110 to 157 s each on 16 vCPUs (AMD EPYC).", "r²SCAN single point in our DFT code (320 atoms): 264 s on 60 vCPUs (Intel Xeon).", "r²SCAN single point in our DFT code, 2 runs (320 atoms): 315 to 501 s each on 32 vCPUs (AMD EPYC).", "r²SCAN band edges of a bulk crystal in our DFT code, 4 runs (2 atoms): 4 to 9 s each on 16 vCPUs (AMD EPYC).", "HSE06 band edges of a bulk crystal in our DFT code, 2 runs (2 atoms): 6 to 13 s each on 16 vCPUs (AMD EPYC)."]}